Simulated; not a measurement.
{"formula": "C36H36N2O3Zn", "space_group": "C2", "property": "relaxed structure and formation energy", "method": {"name": "r²SCAN+rVV10", "program": "dft", "known_error": "On molecular and organic crystals with hydrogen in our tests, none with a Hubbard U, it put 14 formation energies 0.1 eV per atom below their measured enthalpies, and made volumes 5% too small, on average. Its competing phases and elements may have used any of our builds. Put on one zero, their energies agreed within 0.13 meV per atom in nine of ten, but about one magnetic run in fifty ended in another state."}, "notes": ["The hull is built from a list of measured and predicted phases of these elements, in the same method. Most of those were relaxed by a learned potential and then loosely by DFT, which in a few left the potential's cell as it was.", "The formation energy leaves out zero-point energy, which matters with so much hydrogen.", "The cohesive energy is relative to free atoms, and not to free molecules.", "An organic compound can lie far above the hull and still keep, since its bonds change only over high barriers.", "The groups are judged by their atoms' distances, and leave out bonds to metals.", "A label such as H1 counts that element's sites, in the structure's order.", "The formation energy is relative to N₂ molecules, H₂ molecules, hcp Zn, graphite and O₂ molecules.", "Our list of phases has no other structure of this formula, so none was compared.", "In a crystal of molecules, the gap in r²SCAN+rVV10 was typically 35 to 45% narrower than by G₀W₀ in our tests."], "values": {"formation_energy_eV_per_atom": -0.125, "energy_above_hull_meV_per_atom": 146, "cohesive_energy_eV_per_atom": 5.02, "band_gap_eV": 2.03, "gap_is_direct": true, "least_direct_gap_eV": 2.03, "density_g_per_cm3": 1.38, "volume_Å3_per_atom": 9.4, "magnetic_order": "none", "covalent_groups_of_non_metals_per_formula_unit": {"C16H14NO": 2, "C4H8O": 1}, "dimensions_of_bonding": 0, "is_polar": true, "nearest_neighbours_Å": {"H–C": 1.08, "C–O": 1.29, "N–C": 1.32, "C–C": 1.35, "Zn–O": 1.94}, "neighbours": {"N": "2 C at 1.32 and 1.47 Å (120° apart) and 1 Zn at 1.95 Å", "H1, H2, H3, H4, H5, H6, H7, H8, H9, H10, H11, H12, H13, H14, H15, H16, H17 and H18": "1 C at 1.08 to 1.10 Å", "Zn": "2 O at 1.94 Å and 2 N at 1.95 Å [ZnO₂N₂ tetrahedron, angles 95 to 129°]", "C1": "2 H at 1.09 Å (108° apart) and 2 C at 1.52 and 1.53 Å (C–C–C 102°)", "C2": "2 H at 1.09 and 1.10 Å (108° apart), 1 O at 1.44 Å and 1 C at 1.52 Å (O–C–C 106°)", "C3, C6, C9, C12, C13, C17 and C18": "1 H at 1.08 to 1.09 Å and 2 C at 1.35 to 1.45 Å (C–C–C 119 to 123°)", "C4 and C14": "3 H at 1.09 Å and 1 C at 1.52 to 1.53 Å", "C5": "1 O at 1.29 Å and 2 C at 1.43 and 1.44 Å", "C7": "1 H at 1.09 Å, 1 N at 1.47 Å and 2 C at 1.52 and 1.53 Å", "C8 and C15": "3 C at 1.42 to 1.46 Å", "C10": "1 N at 1.32 Å and 2 C at 1.45 and 1.46 Å", "C11 and C16": "3 C at 1.40 to 1.43 Å", "O1": "2 C at 1.44 Å (110° apart)", "O2": "1 C at 1.29 Å and 1 Zn at 1.94 Å (C–O–Zn 123°)"}, "lowest_mixture_of_other_formulas": [{"formula": "CH4", "space_group": "I-43m", "share_of_atoms": 0.417, "formation_energy_eV_per_atom": -0.258, "structure_is_from": "the Materials Project"}, {"formula": "C", "share_of_atoms": 0.378}, {"formula": "NH3·H2O", "space_group": "Pbca", "share_of_atoms": 0.179, "formation_energy_eV_per_atom": -0.675}, {"formula": "ZnO", "space_group": "P6_3mc", "share_of_atoms": 0.026, "formation_energy_eV_per_atom": -1.665, "structure_is_from": "the Materials Project"}], "energy_above_that_mixture_meV_per_atom": 146}, "structure": {"cell": {"a": 15.737, "b": 8.503, "c": 11.373, "beta": 105.4}, "sites": [["N", "4c", 0.116, -0.0019, 0.0359], ["H", "4c", 0.0032, 0.3464, 0.6653], ["H", "4c", 0.025, 0.6507, 0.6752], ["H", "4c", 0.017, 0.9343, 0.1977], ["H", "4c", 0.0273, 0.7619, 0.1145], ["H", "4c", 0.054, 0.9135, 0.6154], ["H", "4c", 0.085, 0.7787, 0.27], ["H", "4c", 0.0964, 0.8433, 0.496], ["H", "4c", 0.0985, 0.3026, 0.529], ["H", "4c", 0.1192, 0.6115, 0.6223], ["H", "4c", 0.0989, 0.3998, 0.2352], ["H", "4c", 0.1253, 0.3686, 0.039], ["H", "4c", 0.1359, 0.5211, 0.4426], ["H", "4c", 0.1471, 0.1184, 0.2659], ["H", "4c", 0.1856, 0.8151, 0.1452], ["H", "4c", 0.2157, 0.9616, 0.3392], ["H", "4c", 0.2187, 0.3952, 0.9037], ["H", "4c", 0.2283, 0.1843, 0.4905], ["H", "4c", 0.2476, 0.0806, 0.2297], ["Zn", "2a", 0, 0.0959, 0], ["C", "4c", 0.0459, 0.8241, 0.5446], ["C", "4c", 0.0521, 0.658, 0.5959], ["C", "4c", 0.0596, 0.2688, 0.692], ["C", "4c", 0.0628, 0.8435, 0.1847], ["C", "4c", 0.0739, 0.1932, 0.8081], ["C", "4c", 0.1129, 0.2453, 0.6173], ["C", "4c", 0.1428, 0.9136, 0.1528], ["C", "4c", 0.1486, 0.0908, 0.8485], ["C", "4c", 0.1593, 0.4666, 0.2692], ["C", "4c", 0.1712, 0.0098, 0.9664], ["C", "4c", 0.188, 0.1472, 0.6541], ["C", "4c", 0.1802, 0.5345, 0.3847], ["C", "4c", 0.1891, 0.4252, 0.071], ["C", "4c", 0.1917, 0.0252, 0.2532], ["C", "4c", 0.2061, 0.0734, 0.7707], ["C", "4c", 0.2143, 0.4854, 0.192], ["C", "4c", 0.2446, 0.1256, 0.5785], ["C", "4c", 0.242, 0.4399, 0.9954], ["O", "2b", 0, 0.5602, 0.5], ["O", "4c", 0.0175, 0.2263, 0.8687]], "relaxed_in": "r²SCAN+rVV10", "before_relaxation": {"source": "a measured one from the Crystallography Open Database", "space_group": "C2", "cell": {"a": 15.731, "b": 8.674, "c": 11.567, "beta": 106.02}, "sites": [["N", "4c", 0.117, 0, 0.0341], ["H", "4c", 0.0103, 0.336, 0.6722], ["H", "4c", 0.0234, 0.6577, 0.6627], ["H", "4c", 0.0267, 0.9246, 0.1918], ["H", "4c", 0.0335, 0.7806, 0.1129], ["H", "4c", 0.0462, 0.8983, 0.6079], ["H", "4c", 0.0839, 0.7821, 0.2502], ["H", "4c", 0.0914, 0.8414, 0.5092], ["H", "4c", 0.0961, 0.2936, 0.5471], ["H", "4c", 0.1098, 0.6273, 0.6223], ["H", "4c", 0.1129, 0.4062, 0.2471], ["H", "4c", 0.1356, 0.3773, 0.0472], ["H", "4c", 0.1521, 0.5148, 0.4374], ["H", "4c", 0.1556, 0.1044, 0.2584], ["H", "4c", 0.1857, 0.8318, 0.1418], ["H", "4c", 0.2149, 0.9673, 0.3228], ["H", "4c", 0.2202, 0.4051, 0.9205], ["H", "4c", 0.2247, 0.1678, 0.5038], ["H", "4c", 0.2443, 0.067, 0.2275], ["Zn", "2a", 0, 0.0994, 0], ["C", "4c", 0.0439, 0.8219, 0.5458], ["C", "4c", 0.0488, 0.6617, 0.5953], ["C", "4c", 0.0577, 0.268, 0.6959], ["C", "4c", 0.0649, 0.844, 0.1789], ["C", "4c", 0.0731, 0.1917, 0.8101], ["C", "4c", 0.1095, 0.2447, 0.6215], ["C", "4c", 0.1455, 0.9149, 0.15], ["C", "4c", 0.147, 0.0923, 0.8489], ["C", "4c", 0.164, 0.4653, 0.2718], ["C", "4c", 0.1716, 0.0113, 0.9651], ["C", "4c", 0.1839, 0.1465, 0.6563], ["C", "4c", 0.1869, 0.5316, 0.3854], ["C", "4c", 0.1899, 0.4269, 0.0738], ["C", "4c", 0.1946, 0.0233, 0.2487], ["C", "4c", 0.2042, 0.074, 0.7703], ["C", "4c", 0.2173, 0.4865, 0.194], ["C", "4c", 0.2391, 0.1218, 0.5794], ["C", "4c", 0.2414, 0.4414, 0.9988], ["O", "2b", 0, 0.5682, 0.5], ["O", "4c", 0.0164, 0.2246, 0.8701]]}}, "measured": ["Measured at 100 K: a = 15.731 Å, b = 8.674 Å, c = 11.567 Å and β = 106.02° (Sen et al., Dalton transactions, 2013; COD 7022250). The relaxed volume is 3.3% smaller. In the measured cell, the relaxed fractional coordinates put every atom but H within 0.11 Å of its measured place, and every H within 0.29 Å. A measured place of H is often rough, above all where it was found with X-rays, which hardly see H and put it too near the atom that it is bonded to."], "notes_on_the_results": {"notes": ["DFT reaches this structure both by itself and after a learned potential has taken the relaxation's first steps. No distortion of lower symmetry was looked for, except any that an order of spins or orbitals brings, so the crystal may be unstable against one.", "The strongest bonds, judged by their lengths, form separate ZnC₃₂O₂N₂H₂₈ and C₄H₈O groups, and the shortest contact between those is H–H at 2.24 Å. That joins two of one kind of part, and not parts of different kinds. Between atoms other than H it is C–O at 3.27 Å.", "No moments survive from a start with parallel spins.", "The band gap is direct, at the zone-boundary point k = (1, 0, −0.5). The conduction bands are as low at the zone-boundary point k = (0.5, 0.5, −0.5), to within 0.01 eV. Here k is in the reciprocal axes of the conventional cell."]}, "run_times": {"relaxation_and_ground_state": ["The learned potential PET-MAD, first guess at the structure, which DFT may not use (78 atoms): 79 s on 4 vCPUs (AMD EPYC).", "r²SCAN+rVV10 single point, 2 runs (78 atoms, spin-polarised): 16 s (18 k-points) and 66 s (15 k-points) on 16 vCPUs.", "r²SCAN+rVV10 relaxation, 3 runs (78 atoms): from 68 s (72 k-points, 2 steps) to 1.8 min (15 k-points, 13 steps) on 16 vCPUs (Intel Xeon), summing to 4.4 min.", "r²SCAN+rVV10 single point with band energies, 2 runs (78 atoms, 18 k-points): 25 s (bands at 31 k-points) and 79 s (bands at 52 k-points) on 16 vCPUs.", "Together these used 2.1 vCPU-hours."]}}